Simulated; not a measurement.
{"formula": "NaInTe2", "space_group": "I4/mcm", "property": "relaxed structure and ground state", "method": {"name": "vdW-DF2", "program": "VASP 6.6.1", "in_general": "The crystal is relaxed with density functional theory in VASP, a plane-wave PAW code, using vdW-DF2, a nonlocal van der Waals functional, with spin. DFT starts from a learned potential's guess (PET-MAD or PET-OMat) where that lies near the starting structure, and from the starting structure too where the guess goes far. A few collinear magnetic orders are tried wherever a moment survives, and the relaxation keeps the starting symmetry unless such an order lowers it. All this is at 0 K, for perfectly ordered crystals, without zero-point energy, spin–orbit coupling or a Hubbard U. VASP gives the energies, forces and stresses, and our own optimiser moves the atoms and the cell, with the stress corrected for the finite cutoff.", "caveats": ["Spin–orbit coupling, which is left out, may narrow or close this gap. In our tests on 257 tellurides, pooled over methods from PBE and r²SCAN to hybrids and G₀W₀, it took 0.2 eV off the gap in the median, and up to 0.6."]}, "values": {"volume_Å3_per_atom": 35.28, "density_g_per_cm3": 4.62, "formation_energy_eV_per_atom": -0.582, "band_gap_eV": 0.39, "least_direct_gap_eV": 0.48, "magnetic_order": "none"}, "structure": {"cell": {"a": 8.659, "c": 7.529}, "sites": [["Na", "4a", 0, 0, 0.25], ["In", "4b", 0, 0.5, 0.25], ["Te", "8h", 0.1839, 0.6839, 0]], "relaxed_in": "vdW-DF2", "starting_structure": "a measured one from the Crystallography Open Database", "before_relaxation": {"space_group": "I4/mcm", "cell": {"a": 8.33, "c": 7.27}, "sites": [["Na", "4a", 0, 0, 0.25], ["In", "4b", 0, 0.5, 0.25], ["Te", "8h", 0.18, 0.68, 0]]}}, "measured": ["Measured at an unlisted temperature: a = 8.330 Å and c = 7.270 Å (Zeitschrift für Naturforschung B 27, 1308, 1972; COD 7222839). The relaxed volume is 11.9% larger. In the measured cell, the relaxed fractional coordinates put every atom within 0.05 Å of its measured place."], "notes_on_the_results": {"notes": ["Relaxed NaInTe₂: space group I4/mcm, 8 atoms in the primitive cell, 35.28 Å³ per atom, 4.62 g/cm³", "Neighbours: Na has 8 Te at 3.68 Å. In has 4 Te at 2.93 Å [InTe₄ tetrahedron, angles 100 to 114°]. Te has 2 In at 2.93 Å (80° apart) and 4 Na at 3.68 Å. The shortest Na–Na distance is 3.76 Å and In–In 3.76 Å.", "Formation energy: −0.582 eV per atom, from bcc Na (space group Im-3m), tetragonal In (space group I4/mmm) and trigonal Te (space group P3_121).", "Magnetism: no moments survive from a start with parallel spins.", "Band gap (vdW-DF2): 0.39 eV, indirect, from a point near k = (0.19, 0.19, 0) to the zone-boundary point k = (1, 0, 0). The least direct gap is 0.48 eV, at the zone-boundary point k = (1, 0, 0). Spin–orbit coupling, which is left out, may narrow or close this gap. In our tests on 257 tellurides, pooled over methods from PBE and r²SCAN to hybrids and G₀W₀, it took 0.2 eV off the gap in the median, and up to 0.6. Here k is in the reciprocal axes of the conventional cell."]}, "run_times": {"this_calculation": ["VASP, vdW-DF2 single point (8 atoms, 3×3×3 k-mesh, spin-polarised, light settings): 36 s on 16 vCPUs (AMD EPYC).", "The learned potential PET-OMat, finite-difference Hessian to precondition DFT's relaxation, 2 runs (8 atoms): 7 to 9 s each on 4 vCPUs.", "VASP, vdW-DF2 relaxation, 2 runs (8 atoms): 2.1 min (3×3×3 k-mesh, 4 steps) and 2.4 min (72 k-points, 3 steps) on 16 vCPUs (AMD EPYC).", "VASP, vdW-DF2 single point with band energies (8 atoms, 72 k-points, bands at 76 k-points): 2.0 min on 16 vCPUs (AMD EPYC).", "Together these used 1.9 vCPU-hours."]}}